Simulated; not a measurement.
{"formula": "Rh2CdIn", "space_group": "Fm-3m", "property": "optical response and colour of a metal", "method": {"name": "r²SCAN", "program": "dft", "known_error": "In our tests on 21 metals, its reflectance near 633 nm missed the measured one by 4 percentage points in the median, but by 19 to 28 in copper, TiN and AuAl₂, and in an earlier test by 38 in VN."}, "notes": ["The spectrum is that of independent particles, without local fields or spin–orbit coupling. The free electrons' damping isn't calculated, but taken as 0.1 eV. The transitions between bands are smeared by 0.1 eV, and their lifetimes, which would smooth peaks and dips, are left out.", "A reflectance is a flat surface's at normal incidence, and the colour is that of its mirror reflection in daylight. They and ε are means over polarisations. The film is free-standing and has that mean ε, and the sunlight is AM1.5G. The sphere is far smaller than the wavelength, and a value for a range is a mean over photon energy.", "The lowest plasmon is taken as the first energy at which ε₁ rises through zero with an ε₂ under 2, or under 5 if that zero is sharp. The strongest peak of energy loss can lie far higher. Over 8 eV ε₁ often grazes zero, so the plasmon can be many eV wide, and another zero could have counted. Its energy hasn't been tested against measurement."], "values": {"unscreened_plasma_energy_of_free_electrons_eV": 5.29, "lowest_plasmon_eV": 11.87, "interband_onset_eV": null, "reflectance_percent": {"450 nm": 50, "550 nm": 54, "633 nm": 57, "650 nm": 57}, "permittivity_at_633_nm": {"ε1": -3.7, "ε2": 20}, "interband_ε2": {"0.5 eV": 14, "0.75 eV": 17, "1 eV": 19, "1.25 eV": 22, "1.5 eV": 21, "2 eV": 19, "3 eV": 9.6, "5 eV": 9.4}, "plasmonic_quality_−ε1/ε2_at_633_nm": 0.18, "colour_CIELAB": {"L*": 79, "a*": 2, "b*": 4, "C*": 5}, "sunlight_absorbed_by_an_opaque_piece_percent": 43, "daylight_through_a_10_nm_film_percent": 28, "absorption_of_a_small_sphere_in_water_um2_per_um3": {"400 to 700 nm": 20, "700 to 1350 nm": 6.3}, "mean_interband_ε2_from_800_to_2500_nm": 19}, "structure": {"cell": {"a": 6.386}, "sites": [["Rh", "8c", 0.25, 0.25, 0.25], ["Cd", "4a", 0, 0, 0], ["In", "4b", 0.5, 0.5, 0.5]], "relaxed_in": "r²SCAN", "starting_structure": "a calculated one from the Open Quantum Materials Database"}, "ground_state": {"method": "r²SCAN", "program": "dft", "energy_above_hull_meV_per_atom": 0, "magnetic_order": "none"}, "notes_on_the_results": {"notes": ["The mean ε₁ first rises through zero at 1.48 eV, but with an ε₂ of 22 that is too damped to count as a plasmon. The lowest zero that is sharp, or has little loss, is the plasmon at 11.87 eV.", "Up to 8 eV, the mean ε₂ of the transitions between bands has local peaks of 22 at 1.3 eV, 11 at 4.9 eV and 7.8 at 7.4 eV. It is already over 1 at 0.3 eV, the lowest energy that is looked at, so no onset is given. A clear window, in which it stays under 1 just above the plasmon, is looked for only where the plasmon lies under 5 eV.", "Between 0.5 and 5 eV, a small sphere of it in water absorbs with its most prominent peak at 3.69 eV, where its cross-section for each volume is 55 μm² per μm³ and ε is −0.51 + 5.6i. The sphere's plasmon needs ε₁ near −3.5 and a small ε₂."]}, "run_times": {"this_property": ["r²SCAN single point with independent-particle optics (4 atoms, 1,024 k-points, 65 bands, k·p interpolation between the k-points): 15 s on 4 vCPUs (AMD EPYC)."]}}